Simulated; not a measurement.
{"material": "amorphous Ti₀.₈Tb₀.₂O₁.₃₈N₀.₃₅ on 4H-SiC", "family": "amorphous insulators on GaN and silicon carbide", "design": {"channel": "4H-SiC", "host": "Ti", "guest": "Tb", "share": 0.2, "nitrogen": 0.2}, "what": "one periodic stack of amorphous Ti₀.₈Tb₀.₂O₁.₃₈N₀.₃₅ and 4H-SiC(0001), with two interfaces", "formula": "Tb7Ti29C120H24N15O58Si120", "method": "Quenched from the melt with the learned potential PET-MAD, and partly relaxed in r²SCAN (our DFT code) with the channel's inner planes held. The barriers use this stack's line-up, HSE06 edges for the channel, and dielectric-dependent PBE0 edges for the vibrating glass. The channel is two mirrored halves, whose backs are capped with hydrogen and face each other across a gap.", "check_against_measurements": {"summary": "Barriers for holes were compared with 18 photoemission values from three groups, mostly of simple oxides on GaN. A change of insulator within one group's values was 0.63 eV off, against 1.03 eV for predicting no change, but among the metal oxides alone it was hardly better than predicting no change. Barriers for electrons failed the same check (1.6 eV off, no better than no change), and oxynitrides, the interface's own dipole and the other properties are unchecked.", "properties": {"barrier for holes": {"bar": "missed, with an error in a change of 0.63 eV, where 0.5 was allowed and predicting no change gives 1.03", "least_change_taken_as_resolved": "0.65 eV"}}, "failed": {"barrier for electrons": "an error in a change of 1.63 eV, against a bar of 0.50 and 1.60 for predicting no change"}}, "known_limit": "Against 12 measured cases on GaN and SiC, ten of this method's conduction edges were within about 0.8 eV, as often high as low. MgO's was about 3 eV too low, and that of an oxide of Al and Ti 1.5 eV too high. So a change in the barrier for electrons between insulators was no better than predicting none. Where our DFT code holds a lanthanide's 4f shell in the core, it uses pslibrary's PAW files with an added f projector. That projector was set by agreement with VASP, so a repeat in VASP isn't wholly independent.", "caveats": ["The learned potential treated Tb as Y. DFT has Tb with its 4f shell in the core, so the edges leave out any 4f levels.", "By our own rule, a cell is partly crystallised if its cations' strongest Bragg peak is over half a perfect crystal's. Glassy ones have 0.15 to 0.4 of it, and some lie between.", "The hybrid's gaps of these glasses can miss those of real films by about 2 eV either way. Silica's is 9.9 eV against a measured 8.9 (Afanas'ev and Stesmans, 2000), and MgO's barriers on GaN are 2.3 eV for holes and 0.1 for electrons, against a measured 1.2 and 2.8 (Supardan and colleagues, 2019)."], "quench_ps": 13.8, "partly_crystallised": false, "strongest_bragg_peak_of_the_cations": 0.326, "barriers_ev": {"electrons": -0.474, "holes": 0.946}, "r2scan_gap_at_one_k_point_ev": 1.701, "largest_force_left_ev_angstrom": 0.07, "structure_from_learned_potential": {"lattice_angstrom": [[9.228, 5.328, 0.0], [-9.228, 5.328, 0.0], [0.0, 0.0, 43.216]], "sites_fractional": [["Si", 0.0018, 0.5073, 0.6358], ["Si", 0.1712, 0.8405, 0.6336], ["Si", 0.0022, 0.0064, 0.6335], ["Si", 0.1701, 0.34, 0.6344], ["Si", 0.3338, 0.6693, 0.6331], ["Si", 0.3326, 0.1712, 0.6353], ["Si", 0.5005, 0.5077, 0.6351], ["Si", 0.6715, 0.839, 0.6345], ["Si", 0.5007, 0.006, 0.6337], ["Si", 0.6711, 0.3374, 0.6353], ["Si", 0.8342, 0.6712, 0.6355], ["Si", 0.8343, 0.17, 0.6341], ["C", 0.1684, 0.6724, 0.6192], ["C", 0.3356, 0.0065, 0.6194], ["C", 0.168, 0.1713, 0.6194], ["C", 0.3346, 0.5041, 0.6186], ["C", 0.5029, 0.8385, 0.6206], ["C", 0.5021, 0.3376, 0.6216], ["C", 0.669, 0.6718, 0.6196], ["C", 0.8357, 0.0049, 0.6194], ["C", 0.6683, 0.1704, 0.6195], ["C", 0.8339, 0.5042, 0.6203], ["C", 0.0022, 0.838, 0.6202], ["C", 0.0007, 0.3378, 0.6208], ["Si", 0.1665, 0.6673, 0.5759], ["Si", 0.3337, 0.0012, 0.5758], ["Si", 0.167, 0.1674, 0.576], ["Si", 0.3335, 0.5005, 0.5757], ["Si", 0.5006, 0.8341, 0.5762], ["Si", 0.5004, 0.3341, 0.5768], ["Si", 0.667, 0.6674, 0.5762], ["Si", 0.8338, 0.0007, 0.5758], ["Si", 0.667, 0.1675, 0.5759], ["Si", 0.8332, 0.5007, 0.5765], ["Si", 0.0001, 0.8338, 0.5762], ["Si", 0.0, 0.3342, 0.5766], ["C", 0.1667, 0.5, 0.5614], ["C", 0.3333, 0.8333, 0.5614], ["C", 0.1667, 1.0, 0.5614], ["C", 0.3333, 0.3333, 0.5614], ["C", 0.5, 0.6667, 0.5614], ["C", 0.5, 0.1667, 0.5614], ["C", 0.6667, 0.5, 0.5614], ["C", 0.8333, 0.8333, 0.5614], ["C", 0.6667, 1.0, 0.5614], ["C", 0.8333, 0.3333, 0.5614], ["C", 0.0, 0.6667, 0.5614], ["C", 0.0, 0.1667, 0.5614], ["Si", 0.1667, 0.5, 0.5176], ["Si", 0.3333, 0.8333, 0.5176], ["Si", 0.1667, 1.0, 0.5176], ["Si", 0.3333, 0.3333, 0.5176], ["Si", 0.5, 0.6667, 0.5176], ["Si", 0.5, 0.1667, 0.5176], ["Si", 0.6667, 0.5, 0.5176], ["Si", 0.8333, 0.8333, 0.5176], ["Si", 0.6667, 1.0, 0.5176], ["Si", 0.8333, 0.3333, 0.5176], ["Si", 0.0, 0.6667, 0.5176], ["Si", 0.0, 0.1667, 0.5176], ["C", 0.1667, 0.6667, 0.503], ["C", 0.3333, 0.0, 0.503], ["C", 0.1667, 0.1667, 0.503], ["C", 0.3333, 0.5, 0.503], ["C", 0.5, 0.8333, 0.503], ["C", 0.5, 0.3333, 0.503], ["C", 0.6667, 0.6667, 0.503], ["C", 0.8333, 0.0, 0.503], ["C", 0.6667, 0.1667, 0.503], ["C", 0.8333, 0.5, 0.503], ["C", 0.0, 0.8333, 0.503], ["C", 0.0, 0.3333, 0.503], ["Si", 0.1667, 0.6667, 0.4593], ["Si", 0.3333, 0.0, 0.4593], ["Si", 0.1667, 0.1667, 0.4593], ["Si", 0.3333, 0.5, 0.4593], ["Si", 0.5, 0.8333, 0.4593], ["Si", 0.5, 0.3333, 0.4593], ["Si", 0.6667, 0.6667, 0.4593], ["Si", 0.8333, 0.0, 0.4593], ["Si", 0.6667, 0.1667, 0.4593], ["Si", 0.8333, 0.5, 0.4593], ["Si", 0.0, 0.8333, 0.4593], ["Si", 0.0, 0.3333, 0.4593], ["C", 1.0, 0.5, 0.4449], ["C", 0.1667, 0.8333, 0.4449], ["C", 0.0, 0.0, 0.4449], ["C", 0.1667, 0.3333, 0.4449], ["C", 0.3333, 0.6667, 0.4449], ["C", 0.3333, 0.1667, 0.4449], ["C", 0.5, 0.5, 0.4449], ["C", 0.6667, 0.8333, 0.4449], ["C", 0.5, 1.0, 0.4449], ["C", 0.6667, 0.3333, 0.4449], ["C", 0.8333, 0.6667, 0.4449], ["C", 0.8333, 0.1667, 0.4449], ["Si", 1.0, 0.5, 0.4011], ["Si", 0.1667, 0.8333, 0.4011], ["Si", 0.0, 0.0, 0.4011], ["Si", 0.1667, 0.3333, 0.4011], ["Si", 0.3333, 0.6667, 0.4011], ["Si", 0.3333, 0.1667, 0.4011], ["Si", 0.5, 0.5, 0.4011], ["Si", 0.6667, 0.8333, 0.4011], ["Si", 0.5, 1.0, 0.4011], ["Si", 0.6667, 0.3333, 0.4011], ["Si", 0.8333, 0.6667, 0.4011], ["Si", 0.8333, 0.1667, 0.4011], ["C", 0.1667, 0.6667, 0.3865], ["C", 0.3333, 0.0, 0.3865], ["C", 0.1667, 0.1667, 0.3865], ["C", 0.3333, 0.5, 0.3865], ["C", 0.5, 0.8333, 0.3865], ["C", 0.5, 0.3333, 0.3865], ["C", 0.6667, 0.6667, 0.3865], ["C", 0.8333, 0.0, 0.3865], ["C", 0.6667, 0.1667, 0.3865], ["C", 0.8333, 0.5, 0.3865], ["C", 0.0, 0.8333, 0.3865], ["C", 0.0, 0.3333, 0.3865], ["H", 0.1667, 0.6667, 0.3617], ["H", 0.3333, 0.0, 0.3617], ["H", 0.1667, 0.1667, 0.3617], ["H", 0.3333, 0.5, 0.3617], ["H", 0.5, 0.8333, 0.3617], ["H", 0.5, 0.3333, 0.3617], ["H", 0.6667, 0.6667, 0.3617], ["H", 0.8333, 0.0, 0.3617], ["H", 0.6667, 0.1667, 0.3617], ["H", 0.8333, 0.5, 0.3617], ["H", 0.0, 0.8333, 0.3617], ["H", 0.0, 0.3333, 0.3617], ["Si", 0.9935, 0.4986, 0.9982], ["Si", 0.1659, 0.8345, 0.0003], ["Si", 0.9992, 0.9993, 0.0023], ["Si", 0.165, 0.3327, 0.9997], ["Si", 0.3306, 0.6641, 0.0004], ["Si", 0.3329, 0.167, 0.0015], ["Si", 0.496, 0.4966, 0.0013], ["Si", 0.6632, 0.8288, 0.9999], ["Si", 0.5034, 0.0034, 0.9986], ["Si", 0.6638, 0.3318, 0.9995], ["Si", 0.8306, 0.6621, 0.9983], ["Si", 0.8308, 0.1654, 0.9978], ["C", 0.1633, 0.6654, 0.013], ["C", 0.3343, 0.9999, 0.0142], ["C", 0.1659, 0.1661, 0.0153], ["C", 0.3308, 0.4989, 0.0154], ["C", 0.4987, 0.8334, 0.0138], ["C", 0.4988, 0.3317, 0.0151], ["C", 0.6658, 0.6648, 0.0143], ["C", 0.8302, 0.9984, 0.0134], ["C", 0.6677, 0.1678, 0.0141], ["C", 0.8297, 0.4979, 0.0142], ["C", 0.9972, 0.8304, 0.0144], ["C", 0.9965, 0.3326, 0.0134], ["Si", 0.1657, 0.6661, 0.0578], ["Si", 0.3338, 0.9999, 0.0582], ["Si", 0.1668, 0.1669, 0.0587], ["Si", 0.3328, 0.4999, 0.0586], ["Si", 0.4999, 0.8335, 0.0579], ["Si", 0.5001, 0.3331, 0.0586], ["Si", 0.6668, 0.6665, 0.0581], ["Si", 0.8324, 1.0, 0.058], ["Si", 0.6674, 0.1673, 0.0579], ["Si", 0.8327, 0.4994, 0.0579], ["Si", 0.9992, 0.8323, 0.0583], ["Si", 0.9988, 0.3333, 0.0575], ["C", 0.1667, 0.5, 0.0727], ["C", 0.3333, 0.8333, 0.0727], ["C", 0.1667, 1.0, 0.0727], ["C", 0.3333, 0.3333, 0.0727], ["C", 0.5, 0.6667, 0.0727], ["C", 0.5, 0.1667, 0.0727], ["C", 0.6667, 0.5, 0.0727], ["C", 0.8333, 0.8333, 0.0727], ["C", 0.6667, 1.0, 0.0727], ["C", 0.8333, 0.3333, 0.0727], ["C", 0.0, 0.6667, 0.0727], ["C", 0.0, 0.1667, 0.0727], ["Si", 0.1667, 0.5, 0.1165], ["Si", 0.3333, 0.8333, 0.1165], ["Si", 0.1667, 1.0, 0.1165], ["Si", 0.3333, 0.3333, 0.1165], ["Si", 0.5, 0.6667, 0.1165], ["Si", 0.5, 0.1667, 0.1165], ["Si", 0.6667, 0.5, 0.1165], ["Si", 0.8333, 0.8333, 0.1165], ["Si", 0.6667, 1.0, 0.1165], ["Si", 0.8333, 0.3333, 0.1165], ["Si", 0.0, 0.6667, 0.1165], ["Si", 0.0, 0.1667, 0.1165], ["C", 0.1667, 0.6667, 0.1311], ["C", 0.3333, 0.0, 0.1311], ["C", 0.1667, 0.1667, 0.1311], ["C", 0.3333, 0.5, 0.1311], ["C", 0.5, 0.8333, 0.1311], ["C", 0.5, 0.3333, 0.1311], ["C", 0.6667, 0.6667, 0.1311], ["C", 0.8333, 0.0, 0.1311], ["C", 0.6667, 0.1667, 0.1311], ["C", 0.8333, 0.5, 0.1311], ["C", 0.0, 0.8333, 0.1311], ["C", 0.0, 0.3333, 0.1311], ["Si", 0.1667, 0.6667, 0.1748], ["Si", 0.3333, 0.0, 0.1748], ["Si", 0.1667, 0.1667, 0.1748], ["Si", 0.3333, 0.5, 0.1748], ["Si", 0.5, 0.8333, 0.1748], ["Si", 0.5, 0.3333, 0.1748], ["Si", 0.6667, 0.6667, 0.1748], ["Si", 0.8333, 0.0, 0.1748], ["Si", 0.6667, 0.1667, 0.1748], ["Si", 0.8333, 0.5, 0.1748], ["Si", 0.0, 0.8333, 0.1748], ["Si", 0.0, 0.3333, 0.1748], ["C", 1.0, 0.5, 0.1892], ["C", 0.1667, 0.8333, 0.1892], ["C", 0.0, 0.0, 0.1892], ["C", 0.1667, 0.3333, 0.1892], ["C", 0.3333, 0.6667, 0.1892], ["C", 0.3333, 0.1667, 0.1892], ["C", 0.5, 0.5, 0.1892], ["C", 0.6667, 0.8333, 0.1892], ["C", 0.5, 1.0, 0.1892], ["C", 0.6667, 0.3333, 0.1892], ["C", 0.8333, 0.6667, 0.1892], ["C", 0.8333, 0.1667, 0.1892], ["Si", 1.0, 0.5, 0.2331], ["Si", 0.1667, 0.8333, 0.2331], ["Si", 0.0, 0.0, 0.2331], ["Si", 0.1667, 0.3333, 0.2331], ["Si", 0.3333, 0.6667, 0.2331], ["Si", 0.3333, 0.1667, 0.2331], ["Si", 0.5, 0.5, 0.2331], ["Si", 0.6667, 0.8333, 0.2331], ["Si", 0.5, 1.0, 0.2331], ["Si", 0.6667, 0.3333, 0.2331], ["Si", 0.8333, 0.6667, 0.2331], ["Si", 0.8333, 0.1667, 0.2331], ["C", 0.1667, 0.6667, 0.2476], ["C", 0.3333, 0.0, 0.2476], ["C", 0.1667, 0.1667, 0.2476], ["C", 0.3333, 0.5, 0.2476], ["C", 0.5, 0.8333, 0.2476], ["C", 0.5, 0.3333, 0.2476], ["C", 0.6667, 0.6667, 0.2476], ["C", 0.8333, 0.0, 0.2476], ["C", 0.6667, 0.1667, 0.2476], ["C", 0.8333, 0.5, 0.2476], ["C", 0.0, 0.8333, 0.2476], ["C", 0.0, 0.3333, 0.2476], ["H", 0.1667, 0.6667, 0.2724], ["H", 0.3333, 0.0, 0.2724], ["H", 0.1667, 0.1667, 0.2724], ["H", 0.3333, 0.5, 0.2724], ["H", 0.5, 0.8333, 0.2724], ["H", 0.5, 0.3333, 0.2724], ["H", 0.6667, 0.6667, 0.2724], ["H", 0.8333, 0.0, 0.2724], ["H", 0.6667, 0.1667, 0.2724], ["H", 0.8333, 0.5, 0.2724], ["H", 0.0, 0.8333, 0.2724], ["H", 0.0, 0.3333, 0.2724], ["O", 0.7896, 0.2507, 0.7901], ["Ti", 0.9269, 0.2438, 0.7632], ["Ti", 0.4842, 0.3375, 0.9345], ["Ti", 0.5617, 0.8847, 0.8683], ["Ti", 0.8264, 0.0009, 0.7033], ["Tb", 0.0633, 0.2228, 0.8582], ["O", 0.653, 0.8117, 0.9609], ["Tb", 0.4007, 0.3346, 0.8076], ["O", 0.1666, 0.8568, 0.9619], ["O", 0.9165, 0.0864, 0.7822], ["O", 0.2227, 0.6259, 0.8321], ["Ti", 0.3286, 0.0034, 0.7054], ["Ti", 0.2559, 0.5332, 0.7959], ["O", 0.7325, 0.0084, 0.8398], ["N", 0.6701, 0.5654, 0.7323], ["O", 0.8142, 0.1513, 0.6725], ["O", 0.2674, 0.4216, 0.8322], ["N", 0.9918, 0.9633, 0.8448], ["N", 0.1671, 0.0131, 0.7255], ["O", 0.162, 0.3295, 0.9628], ["Ti", 0.3329, 0.5091, 0.7013], ["N", 0.4859, 0.4895, 0.9615], ["O", 0.8536, 0.539, 0.8352], ["O", 0.5165, 0.1594, 0.7236], ["O", 0.4996, 0.0236, 0.6721], ["N", 0.1889, 0.3443, 0.6735], ["O", 0.3247, 0.6645, 0.6709], ["O", 0.6415, 0.4779, 0.9101], ["O", 0.0876, 0.3965, 0.7781], ["O", 0.3163, 0.1596, 0.6733], ["Tb", 0.1394, 0.7666, 0.7645], ["N", 0.8622, 0.8709, 0.7241], ["O", 0.5033, 0.6802, 0.7245], ["Tb", 0.8346, 0.96, 0.9245], ["O", 0.8316, 0.65, 0.9607], ["N", 0.0099, 0.5263, 0.6746], ["Tb", 0.795, 0.8722, 0.8104], ["O", 0.9236, 0.3167, 0.8501], ["N", 0.5005, 0.5295, 0.6739], ["O", 0.3387, 0.6595, 0.9622], ["O", 0.1519, 0.8514, 0.8612], ["O", 0.3291, 0.1676, 0.9624], ["O", 0.7046, 0.6383, 0.7969], ["Ti", 0.6606, 0.1566, 0.6972], ["Ti", 0.6105, 0.6054, 0.8784], ["Ti", 0.0518, 0.0339, 0.7582], ["O", 0.9782, 0.4977, 0.9601], ["N", 0.7746, 0.7764, 0.8863], ["Ti", 0.1608, 0.002, 0.8224], ["O", 0.671, 0.0068, 0.7226], ["O", 0.1852, 0.8553, 0.6721], ["O", 0.3079, 0.348, 0.7245], ["O", 0.403, 0.5063, 0.7791], ["O", 0.9184, 0.5629, 0.7694], ["O", 0.7931, 0.2831, 0.7318], ["Ti", 0.4895, 0.8667, 0.7552], ["O", 0.9979, 0.8778, 0.7832], ["O", 0.46, 0.5982, 0.9027], ["Ti", 0.1629, 0.0045, 0.9434], ["O", 0.6479, 0.9942, 0.9051], ["Ti", 0.8335, 0.3988, 0.8662], ["Ti", 0.8319, 0.5152, 0.9293], ["N", 0.8337, 0.6827, 0.6751], ["Ti", 0.7796, 0.515, 0.797], ["Ti", 0.6243, 0.2068, 0.7624], ["Ti", 0.9894, 0.8456, 0.6992], ["Tb", 0.8331, 0.5039, 0.7118], ["Ti", 0.1878, 0.2062, 0.6997], ["O", 0.3578, 0.7583, 0.8798], ["O", 0.6246, 0.8186, 0.7742], ["Ti", 0.6547, 0.6669, 0.6977], ["O", 0.5059, 0.1736, 0.9103], ["N", 0.8075, 0.3357, 0.9106], ["Ti", 0.4836, 0.6449, 0.944], ["O", 0.3231, 0.7115, 0.777], ["O", 0.5381, 0.4364, 0.8516], ["O", 0.5226, 0.0234, 0.9613], ["O", 0.0008, 0.0123, 0.6725], ["O", 0.5358, 0.7017, 0.8497], ["N", 0.3126, 0.1581, 0.8452], ["O", 0.6513, 0.329, 0.961], ["Ti", 0.313, 0.5722, 0.8655], ["O", 0.3584, 0.2918, 0.9038], ["O", 0.0328, 0.7113, 0.719], ["Ti", 0.4643, 0.2537, 0.8714], ["Ti", 0.9694, 0.822, 0.8759], ["O", 0.5968, 0.3389, 0.7856], ["Ti", 0.6461, 0.1489, 0.929], ["Ti", 0.2835, 0.8207, 0.8429], ["O", 0.6453, 0.2547, 0.8517], ["Ti", 0.1705, 0.6638, 0.6956], ["O", 0.9995, 0.1605, 0.7266], ["O", 0.1698, 0.4414, 0.8879], ["O", 0.6868, 0.3255, 0.6736], ["O", 0.1986, 0.5492, 0.722], ["O", 0.6915, 0.8527, 0.6726], ["O", 0.2403, 0.8899, 0.8064], ["Tb", 0.0255, 0.3484, 0.9295], ["O", 0.9248, 0.6126, 0.8948], ["O", 0.1996, 0.1427, 0.7883], ["N", 0.5395, 0.0305, 0.7817], ["O", 0.9757, 0.1561, 0.9024], ["Ti", 0.6524, 0.1126, 0.8242], ["N", 0.3348, 0.8622, 0.7276], ["O", 0.0593, 0.9473, 0.9085], ["Ti", 0.5833, 0.6306, 0.7602], ["N", 0.4817, 0.971, 0.8442], ["O", 0.0081, 0.0009, 0.9636], ["O", 0.8253, 0.1563, 0.9592]]}, "structure_after_r2scan": {"lattice_angstrom": [[9.228, 5.328, 0.0], [-9.228, 5.328, 0.0], [0.0, 0.0, 43.216]], "sites_fractional": [["Si", 0.0007, 0.5044, 0.6356], ["Si", 0.1708, 0.8382, 0.6334], ["Si", 0.0017, 0.0043, 0.6333], ["Si", 0.1695, 0.3376, 0.6341], ["Si", 0.3332, 0.6671, 0.633], ["Si", 0.3326, 0.169, 0.635], ["Si", 0.4999, 0.5057, 0.6349], ["Si", 0.671, 0.8367, 0.6343], ["Si", 0.5, 0.0036, 0.6336], ["Si", 0.6707, 0.3345, 0.6353], ["Si", 0.833, 0.6683, 0.6353], ["Si", 0.8335, 0.1672, 0.6338], ["C", 0.168, 0.6703, 0.6192], ["C", 0.3351, 0.0043, 0.6194], ["C", 0.1679, 0.1693, 0.6194], ["C", 0.3341, 0.5025, 0.6186], ["C", 0.5022, 0.8364, 0.6207], ["C", 0.5021, 0.3358, 0.6218], ["C", 0.6684, 0.6699, 0.6195], ["C", 0.8353, 0.0028, 0.6193], ["C", 0.6677, 0.1682, 0.6195], ["C", 0.8332, 0.5019, 0.6203], ["C", 0.0017, 0.836, 0.6204], ["C", 1.0, 0.3355, 0.6207], ["Si", 0.1664, 0.667, 0.5759], ["Si", 0.3336, 0.0008, 0.5758], ["Si", 0.1669, 0.1671, 0.5759], ["Si", 0.3334, 0.5002, 0.5756], ["Si", 0.5005, 0.8337, 0.5762], ["Si", 0.5005, 0.3338, 0.5768], ["Si", 0.6669, 0.667, 0.5761], ["Si", 0.8337, 0.0004, 0.5757], ["Si", 0.6669, 0.1671, 0.5759], ["Si", 0.833, 0.5002, 0.5764], ["Si", 0.0, 0.8334, 0.5762], ["Si", 0.9999, 0.3337, 0.5764], ["C", 0.1667, 0.5, 0.5614], ["C", 0.3333, 0.8333, 0.5614], ["C", 0.1667, 1.0, 0.5614], ["C", 0.3333, 0.3333, 0.5614], ["C", 0.5, 0.6667, 0.5614], ["C", 0.5, 0.1667, 0.5614], ["C", 0.6667, 0.5, 0.5614], ["C", 0.8333, 0.8333, 0.5614], ["C", 0.6667, 1.0, 0.5614], ["C", 0.8333, 0.3333, 0.5614], ["C", 0.0, 0.6667, 0.5614], ["C", 0.0, 0.1667, 0.5614], ["Si", 0.1667, 0.5, 0.5176], ["Si", 0.3333, 0.8333, 0.5176], ["Si", 0.1667, 1.0, 0.5176], ["Si", 0.3333, 0.3333, 0.5176], ["Si", 0.5, 0.6667, 0.5176], ["Si", 0.5, 0.1667, 0.5176], ["Si", 0.6667, 0.5, 0.5176], ["Si", 0.8333, 0.8333, 0.5176], ["Si", 0.6667, 1.0, 0.5176], ["Si", 0.8333, 0.3333, 0.5176], ["Si", 0.0, 0.6667, 0.5176], ["Si", 0.0, 0.1667, 0.5176], ["C", 0.1667, 0.6667, 0.503], ["C", 0.3333, 0.0, 0.503], ["C", 0.1667, 0.1667, 0.503], ["C", 0.3333, 0.5, 0.503], ["C", 0.5, 0.8333, 0.503], ["C", 0.5, 0.3333, 0.503], ["C", 0.6667, 0.6667, 0.503], ["C", 0.8333, 0.0, 0.503], ["C", 0.6667, 0.1667, 0.503], ["C", 0.8333, 0.5, 0.503], ["C", 0.0, 0.8333, 0.503], ["C", 0.0, 0.3333, 0.503], ["Si", 0.1667, 0.6667, 0.4593], ["Si", 0.3333, 0.0, 0.4593], ["Si", 0.1667, 0.1667, 0.4593], ["Si", 0.3333, 0.5, 0.4593], ["Si", 0.5, 0.8333, 0.4593], ["Si", 0.5, 0.3333, 0.4593], ["Si", 0.6667, 0.6667, 0.4593], ["Si", 0.8333, 0.0, 0.4593], ["Si", 0.6667, 0.1667, 0.4593], ["Si", 0.8333, 0.5, 0.4593], ["Si", 0.0, 0.8333, 0.4593], ["Si", 0.0, 0.3333, 0.4593], ["C", 1.0, 0.5, 0.4449], ["C", 0.1667, 0.8333, 0.4449], ["C", 0.0, 0.0, 0.4449], ["C", 0.1667, 0.3333, 0.4449], ["C", 0.3333, 0.6667, 0.4449], ["C", 0.3333, 0.1667, 0.4449], ["C", 0.5, 0.5, 0.4449], ["C", 0.6667, 0.8333, 0.4449], ["C", 0.5, 1.0, 0.4449], ["C", 0.6667, 0.3333, 0.4449], ["C", 0.8333, 0.6667, 0.4449], ["C", 0.8333, 0.1667, 0.4449], ["Si", 1.0, 0.5, 0.4011], ["Si", 0.1667, 0.8333, 0.4011], ["Si", 0.0, 0.0, 0.4011], ["Si", 0.1667, 0.3333, 0.4011], ["Si", 0.3333, 0.6667, 0.4011], ["Si", 0.3333, 0.1667, 0.4011], ["Si", 0.5, 0.5, 0.4011], ["Si", 0.6667, 0.8333, 0.4011], ["Si", 0.5, 1.0, 0.4011], ["Si", 0.6667, 0.3333, 0.4011], ["Si", 0.8333, 0.6667, 0.4011], ["Si", 0.8333, 0.1667, 0.4011], ["C", 0.1667, 0.6667, 0.3865], ["C", 0.3333, 0.0, 0.3865], ["C", 0.1667, 0.1667, 0.3865], ["C", 0.3333, 0.5, 0.3865], ["C", 0.5, 0.8333, 0.3865], ["C", 0.5, 0.3333, 0.3865], ["C", 0.6667, 0.6667, 0.3865], ["C", 0.8333, 0.0, 0.3865], ["C", 0.6667, 0.1667, 0.3865], ["C", 0.8333, 0.5, 0.3865], ["C", 0.0, 0.8333, 0.3865], ["C", 0.0, 0.3333, 0.3865], ["H", 0.1667, 0.6667, 0.3617], ["H", 0.3333, 0.0, 0.3617], ["H", 0.1667, 0.1667, 0.3617], ["H", 0.3333, 0.5, 0.3617], ["H", 0.5, 0.8333, 0.3617], ["H", 0.5, 0.3333, 0.3617], ["H", 0.6667, 0.6667, 0.3617], ["H", 0.8333, 0.0, 0.3617], ["H", 0.6667, 0.1667, 0.3617], ["H", 0.8333, 0.5, 0.3617], ["H", 0.0, 0.8333, 0.3617], ["H", 0.0, 0.3333, 0.3617], ["Si", 0.9932, 0.4957, 0.9982], ["Si", 0.166, 0.8332, 0.0003], ["Si", 0.0004, 0.9979, 0.0022], ["Si", 0.1648, 0.3306, 0.9999], ["Si", 0.3312, 0.6621, 0.0002], ["Si", 0.3323, 0.1645, 0.0019], ["Si", 0.4954, 0.494, 0.0012], ["Si", 0.6625, 0.8257, 0.9998], ["Si", 0.503, 0.0006, 0.9989], ["Si", 0.6633, 0.3296, 0.9996], ["Si", 0.8304, 0.6597, 0.9982], ["Si", 0.8304, 0.1627, 0.9979], ["C", 0.1635, 0.6638, 0.0127], ["C", 0.3342, 0.9978, 0.0144], ["C", 0.1659, 0.1646, 0.0155], ["C", 0.3306, 0.4971, 0.0154], ["C", 0.4985, 0.8312, 0.0138], ["C", 0.4984, 0.3296, 0.0152], ["C", 0.6654, 0.6624, 0.0142], ["C", 0.8305, 0.9959, 0.0132], ["C", 0.6674, 0.1657, 0.0141], ["C", 0.8298, 0.4959, 0.0142], ["C", 0.9972, 0.8287, 0.0143], ["C", 0.9965, 0.3304, 0.0134], ["Si", 0.1658, 0.6658, 0.0576], ["Si", 0.3338, 0.9995, 0.0582], ["Si", 0.1667, 0.1667, 0.0587], ["Si", 0.3327, 0.4995, 0.0585], ["Si", 0.4998, 0.833, 0.0579], ["Si", 0.4999, 0.3328, 0.0586], ["Si", 0.6667, 0.6659, 0.058], ["Si", 0.8324, 0.9993, 0.0579], ["Si", 0.6674, 0.167, 0.0578], ["Si", 0.8325, 0.4989, 0.0578], ["Si", 0.9991, 0.8319, 0.0582], ["Si", 0.9987, 0.3328, 0.0575], ["C", 0.1667, 0.5, 0.0727], ["C", 0.3333, 0.8333, 0.0727], ["C", 0.1667, 1.0, 0.0727], ["C", 0.3333, 0.3333, 0.0727], ["C", 0.5, 0.6667, 0.0727], ["C", 0.5, 0.1667, 0.0727], ["C", 0.6667, 0.5, 0.0727], ["C", 0.8333, 0.8333, 0.0727], ["C", 0.6667, 1.0, 0.0727], ["C", 0.8333, 0.3333, 0.0727], ["C", 0.0, 0.6667, 0.0727], ["C", 0.0, 0.1667, 0.0727], ["Si", 0.1667, 0.5, 0.1165], ["Si", 0.3333, 0.8333, 0.1165], ["Si", 0.1667, 1.0, 0.1165], ["Si", 0.3333, 0.3333, 0.1165], ["Si", 0.5, 0.6667, 0.1165], ["Si", 0.5, 0.1667, 0.1165], ["Si", 0.6667, 0.5, 0.1165], ["Si", 0.8333, 0.8333, 0.1165], ["Si", 0.6667, 1.0, 0.1165], ["Si", 0.8333, 0.3333, 0.1165], ["Si", 0.0, 0.6667, 0.1165], ["Si", 0.0, 0.1667, 0.1165], ["C", 0.1667, 0.6667, 0.1311], ["C", 0.3333, 0.0, 0.1311], ["C", 0.1667, 0.1667, 0.1311], ["C", 0.3333, 0.5, 0.1311], ["C", 0.5, 0.8333, 0.1311], ["C", 0.5, 0.3333, 0.1311], ["C", 0.6667, 0.6667, 0.1311], ["C", 0.8333, 0.0, 0.1311], ["C", 0.6667, 0.1667, 0.1311], ["C", 0.8333, 0.5, 0.1311], ["C", 0.0, 0.8333, 0.1311], ["C", 0.0, 0.3333, 0.1311], ["Si", 0.1667, 0.6667, 0.1748], ["Si", 0.3333, 0.0, 0.1748], ["Si", 0.1667, 0.1667, 0.1748], ["Si", 0.3333, 0.5, 0.1748], ["Si", 0.5, 0.8333, 0.1748], ["Si", 0.5, 0.3333, 0.1748], ["Si", 0.6667, 0.6667, 0.1748], ["Si", 0.8333, 0.0, 0.1748], ["Si", 0.6667, 0.1667, 0.1748], ["Si", 0.8333, 0.5, 0.1748], ["Si", 0.0, 0.8333, 0.1748], ["Si", 0.0, 0.3333, 0.1748], ["C", 1.0, 0.5, 0.1892], ["C", 0.1667, 0.8333, 0.1892], ["C", 0.0, 0.0, 0.1892], ["C", 0.1667, 0.3333, 0.1892], ["C", 0.3333, 0.6667, 0.1892], ["C", 0.3333, 0.1667, 0.1892], ["C", 0.5, 0.5, 0.1892], ["C", 0.6667, 0.8333, 0.1892], ["C", 0.5, 1.0, 0.1892], ["C", 0.6667, 0.3333, 0.1892], ["C", 0.8333, 0.6667, 0.1892], ["C", 0.8333, 0.1667, 0.1892], ["Si", 1.0, 0.5, 0.2331], ["Si", 0.1667, 0.8333, 0.2331], ["Si", 0.0, 0.0, 0.2331], ["Si", 0.1667, 0.3333, 0.2331], ["Si", 0.3333, 0.6667, 0.2331], ["Si", 0.3333, 0.1667, 0.2331], ["Si", 0.5, 0.5, 0.2331], ["Si", 0.6667, 0.8333, 0.2331], ["Si", 0.5, 1.0, 0.2331], ["Si", 0.6667, 0.3333, 0.2331], ["Si", 0.8333, 0.6667, 0.2331], ["Si", 0.8333, 0.1667, 0.2331], ["C", 0.1667, 0.6667, 0.2476], ["C", 0.3333, 0.0, 0.2476], ["C", 0.1667, 0.1667, 0.2476], ["C", 0.3333, 0.5, 0.2476], ["C", 0.5, 0.8333, 0.2476], ["C", 0.5, 0.3333, 0.2476], ["C", 0.6667, 0.6667, 0.2476], ["C", 0.8333, 0.0, 0.2476], ["C", 0.6667, 0.1667, 0.2476], ["C", 0.8333, 0.5, 0.2476], ["C", 0.0, 0.8333, 0.2476], ["C", 0.0, 0.3333, 0.2476], ["H", 0.1667, 0.6667, 0.2724], ["H", 0.3333, 0.0, 0.2724], ["H", 0.1667, 0.1667, 0.2724], ["H", 0.3333, 0.5, 0.2724], ["H", 0.5, 0.8333, 0.2724], ["H", 0.5, 0.3333, 0.2724], ["H", 0.6667, 0.6667, 0.2724], ["H", 0.8333, 0.0, 0.2724], ["H", 0.6667, 0.1667, 0.2724], ["H", 0.8333, 0.5, 0.2724], ["H", 0.0, 0.8333, 0.2724], ["H", 0.0, 0.3333, 0.2724], ["O", 0.7874, 0.2307, 0.7901], ["Ti", 0.9273, 0.2328, 0.7632], ["Ti", 0.4832, 0.329, 0.9348], ["Ti", 0.567, 0.8703, 0.8684], ["Ti", 0.8263, 0.9958, 0.7028], ["Tb", 0.0598, 0.2122, 0.8579], ["O", 0.6515, 0.805, 0.961], ["Tb", 0.4051, 0.3251, 0.8074], ["O", 0.1687, 0.8573, 0.9619], ["O", 0.9195, 0.0765, 0.7823], ["O", 0.229, 0.6143, 0.8331], ["Ti", 0.3311, 0.998, 0.7053], ["Ti", 0.2558, 0.5227, 0.7963], ["O", 0.7352, 0.9989, 0.8398], ["N", 0.6661, 0.5592, 0.7318], ["O", 0.8142, 0.1467, 0.6724], ["O", 0.2685, 0.4073, 0.8322], ["N", 0.9995, 0.9458, 0.8443], ["N", 0.1692, 0.0085, 0.7249], ["O", 0.1625, 0.3255, 0.963], ["Ti", 0.3279, 0.5037, 0.7011], ["N", 0.4858, 0.4847, 0.9613], ["O", 0.849, 0.534, 0.8362], ["O", 0.5163, 0.1517, 0.7239], ["O", 0.4984, 0.019, 0.6721], ["N", 0.1875, 0.3411, 0.6734], ["O", 0.3218, 0.66, 0.6709], ["O", 0.6391, 0.4651, 0.9105], ["O", 0.0865, 0.3857, 0.779], ["O", 0.3158, 0.1559, 0.6731], ["Tb", 0.1377, 0.7548, 0.765], ["N", 0.8657, 0.8682, 0.724], ["O", 0.5025, 0.6768, 0.7245], ["Tb", 0.8384, 0.9466, 0.9251], ["O", 0.8315, 0.6466, 0.9606], ["N", 0.0071, 0.5214, 0.6745], ["Tb", 0.7979, 0.8609, 0.8098], ["O", 0.9345, 0.322, 0.8521], ["N", 0.4976, 0.5274, 0.6738], ["O", 0.3416, 0.6553, 0.962], ["O", 0.155, 0.818, 0.8711], ["O", 0.3296, 0.1637, 0.963], ["O", 0.6998, 0.6251, 0.7963], ["Ti", 0.661, 0.1512, 0.697], ["Ti", 0.617, 0.5924, 0.8782], ["Ti", 0.0499, 0.0236, 0.7562], ["O", 0.9766, 0.4904, 0.9602], ["N", 0.7787, 0.7624, 0.8874], ["Ti", 0.162, 0.9946, 0.819], ["O", 0.6708, 0.9999, 0.7223], ["O", 0.1825, 0.849, 0.6722], ["O", 0.3065, 0.3445, 0.7239], ["O", 0.4004, 0.496, 0.779], ["O", 0.9162, 0.5508, 0.7696], ["O", 0.7932, 0.2743, 0.7319], ["Ti", 0.4863, 0.8534, 0.7548], ["O", 0.0011, 0.8689, 0.7821], ["O", 0.4649, 0.5825, 0.9024], ["Ti", 0.1675, 0.0033, 0.9425], ["O", 0.649, 0.9793, 0.9054], ["Ti", 0.8315, 0.3912, 0.8675], ["Ti", 0.8285, 0.5022, 0.9308], ["N", 0.8312, 0.6773, 0.6753], ["Ti", 0.7789, 0.5061, 0.7977], ["Ti", 0.625, 0.1948, 0.7625], ["Ti", 0.9888, 0.838, 0.6983], ["Tb", 0.8298, 0.4957, 0.7123], ["Ti", 0.1883, 0.2022, 0.6989], ["O", 0.367, 0.7418, 0.881], ["O", 0.6264, 0.8115, 0.7739], ["Ti", 0.6513, 0.661, 0.6973], ["O", 0.5058, 0.1588, 0.9103], ["N", 0.8007, 0.3212, 0.9112], ["Ti", 0.4844, 0.6387, 0.9431], ["O", 0.3225, 0.7017, 0.7771], ["O", 0.5356, 0.4173, 0.8522], ["O", 0.521, 0.016, 0.9616], ["O", 0.0008, 0.0086, 0.6724], ["O", 0.5432, 0.6893, 0.8497], ["N", 0.3183, 0.1374, 0.8437], ["O", 0.6496, 0.3256, 0.9612], ["Ti", 0.3201, 0.5554, 0.8655], ["O", 0.3539, 0.2693, 0.9038], ["O", 0.0306, 0.7049, 0.7192], ["Ti", 0.4632, 0.2342, 0.8714], ["Ti", 0.9767, 0.8108, 0.8763], ["O", 0.6019, 0.3287, 0.7859], ["Ti", 0.6452, 0.133, 0.929], ["Ti", 0.28, 0.8028, 0.8472], ["O", 0.6478, 0.241, 0.851], ["Ti", 0.1661, 0.6571, 0.695], ["O", 0.0002, 0.1548, 0.7265], ["O", 0.1791, 0.4257, 0.8884], ["O", 0.6865, 0.3207, 0.6737], ["O", 0.1962, 0.5449, 0.7221], ["O", 0.692, 0.8477, 0.6725], ["O", 0.2216, 0.8614, 0.8107], ["Tb", 0.0256, 0.3404, 0.9292], ["O", 0.9178, 0.5917, 0.8955], ["O", 0.2027, 0.1354, 0.7871], ["N", 0.5324, 0.0172, 0.7816], ["O", 0.9716, 0.1456, 0.9023], ["Ti", 0.6441, 0.0945, 0.8241], ["N", 0.334, 0.8556, 0.7275], ["O", 0.0549, 0.9405, 0.9088], ["Ti", 0.5799, 0.6223, 0.7597], ["N", 0.4802, 0.9536, 0.8451], ["O", 0.0148, 0.0015, 0.9635], ["O", 0.824, 0.1518, 0.9594]]}, "definitions": "The barrier for holes is the channel's valence edge less the insulator's, and that for electrons is the insulator's conduction edge less the channel's. By our own rule, the glass's valence edge passes over one filled level for every 20 anions, which in oxides usually puts it 0.2 to 0.7 eV under the highest, and with nitrogen can put it further. Its conduction edge passes over up to as many empty levels that are spread over fewer than ten atoms.", "run_times": ["r²SCAN and HSE06 on the channel's crystal in our DFT code (8 atoms): 8 s on 16 vCPUs (Intel Xeon).", "melt, quench and vibrations of the glass with PET-MAD, 6 runs (109 atoms): 2,028 to 2,793 s each on 4 vCPUs (AMD EPYC).", "r²SCAN relaxation of the glass in our DFT code, 6 runs (109 atoms): 340 to 1,293 s each on 16 vCPUs (Intel Xeon).", "levels of the glass in our DFT code, once with HSE06 and twice with dielectric-dependent PBE0, 6 runs (109 atoms): 410 to 664 s each on 16 vCPUs (Intel Xeon).", "melt and quench of the insulator on the channel with PET-MAD, 10 runs (277 atoms): 1,027 to 2,147 s each on 16 vCPUs (AMD EPYC).", "r²SCAN relaxation of the stack in our DFT code, 10 runs (373 atoms): 274 to 727 s each on 16 vCPUs (Intel Xeon)."]}